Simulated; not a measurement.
{"formula": "Sr2In3Ga", "space_group": "Cm", "property": "optical response and colour of a metal", "method": {"name": "r²SCAN", "program": "dft", "known_error": "In our tests on 21 metals, its reflectance near 633 nm missed the measured one by 4 percentage points in the median, but by 19 to 28 in copper, TiN and AuAl₂, and in an earlier test by 38 in VN."}, "notes": ["The spectrum is that of independent particles, without local fields or spin–orbit coupling. The free electrons' damping isn't calculated, but taken as 0.1 eV. The transitions between bands are smeared by 0.1 eV, and their lifetimes, which would smooth peaks and dips, are left out.", "A reflectance is a flat surface's at normal incidence, and the colour is that of its mirror reflection in daylight. They and ε are means over polarisations. The film is free-standing and has that mean ε, and the sunlight is AM1.5G. The sphere is far smaller than the wavelength, and a value for a range is a mean over photon energy.", "The lowest plasmon is taken as the first energy at which ε₁ rises through zero with an ε₂ under 2, or under 5 if that zero is sharp. The strongest peak of energy loss can lie far higher. Over 8 eV ε₁ often grazes zero, so the plasmon can be many eV wide, and another zero could have counted. Its energy hasn't been tested against measurement."], "structure": {"cell": {"a": 11.635, "b": 5.027, "c": 8.097, "beta": 134.13}, "sites": [["Sr", "2a", 0, 0, 0], ["Sr", "2a", 0.0876, 0, 0.5866], ["In", "2a", 0.3754, 0, 0.1883], ["In", "2a", 0.3937, 0, 0.59], ["In", "2a", 0.7064, 0, 0.3885], ["Ga", "2a", 0.7078, 0, 0.0268]], "relaxed_in": "r²SCAN", "starting_structure": "a calculated one from the Alexandria database"}, "values": {"unscreened_plasma_energy_of_free_electrons_eV": 2.81, "least_unscreened_plasma_energy_over_polarisations_eV": 2.33, "polarisation_of_plasmon_and_onset": "in the direction in which the crystal conducts best", "lowest_plasmon_eV": 11.24, "interband_onset_eV": null, "reflectance_percent": {"450 nm": 63, "550 nm": 64, "633 nm": 58, "650 nm": 57}, "permittivity_at_633_nm": {"ε1": 8.0, "ε2": 31}, "interband_ε2": {"0.5 eV": 30, "0.75 eV": 28, "1 eV": 30, "1.25 eV": 26, "1.5 eV": 26, "2 eV": 32, "3 eV": 15, "5 eV": 3.7}, "colour_CIELAB": {"L*": 83, "a*": -3, "b*": -1, "C*": 3}, "sunlight_absorbed_by_an_opaque_piece_percent": 42, "daylight_through_a_10_nm_film_percent": 13, "width_of_hyperbolic_range_eV": 0.0, "absorption_of_a_small_sphere_in_water_um2_per_um3": {"400 to 700 nm": 11, "700 to 1350 nm": 3.9}, "mean_interband_ε2_from_800_to_2500_nm": 28}, "ground_state": {"method": "r²SCAN", "program": "dft", "energy_above_hull_meV_per_atom": 46, "magnetic_order": "none"}, "notes_on_the_results": {"notes": ["The free electrons' plasma energy is 2.81 eV (3.4 along b, 2.6 nearly perpendicular to the bc plane and 2.3 at 6° from c). The plasmon is given for light polarised in the direction in which the crystal conducts best. That polarisation's ε₁ first rises through zero at 0.68 eV, but with an ε₂ of 44 that is too damped to count as a plasmon. The lowest zero that is sharp, or has little loss, is the plasmon at 11.24 eV.", "Up to 8 eV, the mean ε₂ of the transitions between bands has local peaks of 30 at 0.9 eV and 34 at 2.1 eV. For light polarised in the direction in which the crystal conducts best, the ε₂ of the transitions between bands is already over 1 at 0.3 eV, the lowest energy that is looked at, so no onset is given. A clear window, in which it stays under 1 just above the plasmon, is looked for only where the plasmon lies under 5 eV.", "The absorption of a small sphere of it in water has no strong, clear peak between 0.5 and 5 eV, but rises to 143 μm² per μm³ by 5 eV. The sphere's plasmon needs ε₁ near −3.5 and a small ε₂.", "From 0.36 eV to 0.68 eV, ε₁ is negative for one polarisation and positive for another, and that is the widest of several such stretches. But to count as hyperbolic it has to be larger in size than ε₂ in both, and no such range is 0.05 eV wide. Within that stretch it comes nearest at 0.40 eV, where ε is −15 + 59i along b and 9.8 + 33i nearly perpendicular to the bc plane."]}, "run_times": {"this_property": ["r²SCAN single point with independent-particle optics (6 atoms, 360 k-points, 94 bands, k·p interpolation between the k-points): 2.0 min on 4 vCPUs (AMD EPYC)."]}}